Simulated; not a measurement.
{"formula": "Ta2CrB2", "space_group": "P4/mbm", "property": "surface energy and work function", "of": {"face": "(1 0 0)", "termination": "half a plane of Cr, with B at 0.66 Å beneath it as cut"}, "method": {"name": "r²SCAN on a slab", "program": "dft", "known_error": "In our r²SCAN tests, work functions were 0.2 eV too low on average and up to 0.7 (37 faces of 16 crystals), and five elements' mean surface energies within 21% of measurement; compounds' are untested."}, "notes": ["The slab has no spin, so any moment that Cr would take up at the face is left out.", "The surface stress is rough: in our test on one face of a metal, it went from 0.8 to 1.9 N/m with the mesh and the thickness.", "The cut leaves half of one plane on each side, and a face that ends in a whole plane can have very different values.", "The slab is bare and stoichiometric. A learned potential (PET-OMat) chose its cut and starting positions, from which r²SCAN relaxed it. A reconstruction may have been missed, and no other thickness was tried.", "The values leave out spin–orbit coupling."], "values": {"surface_energy_J_per_m2": 3.96, "work_function_eV": 4.1, "tensile_surface_stress_averaged_over_directions_N_per_m": 2.8, "outer_atoms_move_out_from_slab_middle_A": {"Cr": -0.19}}, "structure": {"cell": {"a": 5.916, "c": 3.223}, "sites": [["Ta", "4g", 0.1808, 0.6808, 0], ["Cr", "2b", 0, 0, 0.5], ["B", "4h", 0.3889, 0.8889, 0.5]], "relaxed_in": "r²SCAN", "starting_structure": "a calculated one from the Materials Project", "slab": {"atoms": 60, "thickness_A": 17.7, "surface_cell": {"a": 3.22, "b": 11.83, "gamma": 90.0}}}, "ground_state": {"method": "r²SCAN", "program": "dft", "energy_above_hull_meV_per_atom": 0, "magnetic_order": "none"}, "notes_on_the_results": {"notes": ["The cut breaks 21.0 Ta–B (2.40 Å), 21.0 Ta–Cr (2.70 Å), 15.7 Ta–Ta (3.03 to 3.07 Å), 10.5 Cr–B (2.39 Å) and 5.2 B–B (1.86 Å) bonds per nm², for the two new faces together.", "Another cut of this face gives 3.99 J/m², as the mean of its two sides."]}, "run_times": {"this_property": ["The learned potential PET-OMat, first guess at the structure, which DFT may not use (10 atoms): 11 s on 4 vCPUs (AMD EPYC).", "The learned potential PET-OMat, screening and relaxations of candidate slabs, 3 runs (at most 112 atoms): from 33 s (1 face) to 3.1 min (11 faces) on 16 vCPUs (AMD EPYC), summing to 4.5 min.", "r²SCAN relaxation in a fixed cell, 5 runs (cell with vacuum): from 31 s (30 atoms, 60 k-points, 5 steps) to 1.7 min (60 atoms, 48 k-points, 7 steps) on 16 vCPUs (AMD EPYC), summing to 5.5 min.", "r²SCAN single point, 10 runs: from 13 s (10 atoms, 1,870 k-points) to 66 s (60 atoms, 85 k-points, cell with vacuum) on 16 vCPUs (AMD EPYC), summing to 6.4 min.", "Together these used 4.4 vCPU-hours.", "These runs were for 5 cuts of its faces together."]}}